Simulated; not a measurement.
{"formula": "Cs3PO4", "space_group": "Pnma", "property": "relaxed structure and formation energy", "method": {"name": "r²SCAN", "program": "dft", "known_error": "On oxides and halides in our tests, it missed measured formation enthalpies by 0.07 eV per atom and volumes by 1% on average. Its competing phases and elements may have used one too. Put on one zero, their energies agreed within 0.13 meV per atom in nine of ten, but about one magnetic run in fifty ended in another state."}, "notes": ["A learned potential took the relaxation's first steps, and DFT finished it. No distortion of lower symmetry was looked for, except any that an order of spins or orbitals brings, so the crystal may be unstable against one.", "The hull is built from a list of measured and predicted phases of these elements, in the same method. Most of those were relaxed by a learned potential and then loosely by DFT, which in a few left the potential's cell as it was.", "A label such as Cs1 counts that element's sites, in the structure's order.", "The formation energy is relative to bcc Cs, black P (measured enthalpies usually start from red P or else from white P, which lies higher) and O₂ molecules.", "The gap in r²SCAN is typically 20 to 30% too narrow, by our tests."], "values": {"formation_energy_eV_per_atom": -2.348, "energy_above_hull_meV_per_atom": 0, "cohesive_energy_eV_per_atom": 4.45, "band_gap_eV": 4.26, "gap_is_direct": true, "least_direct_gap_eV": 4.26, "density_g_per_cm3": 4.63, "volume_Å3_per_atom": 22.13, "magnetic_order": "none", "dimensions_of_bonding": 3, "is_polar": false, "nearest_neighbours_Å": {"P–O": 1.55, "Cs–O": 2.94}, "neighbours": {"Cs1": "6 O at 2.94 to 3.21 Å [1 more O at 3.88 Å]", "Cs2": "8 O at 3.02 to 3.70 Å", "P": "4 O (2 at 1.55 and 2 at 1.56 Å)", "O1": "1 P at 1.56 Å and 5 Cs (1 at 2.94, 2 at 3.04 and 2 at 3.11 Å)", "O2": "1 P at 1.56 Å and 5 Cs (1 at 2.99, 2 at 3.02 and 2 at 3.23 Å)", "O3": "1 P at 1.55 Å and 6 Cs at 3.13 to 3.70 Å"}, "shortest_distances_of_other_pairs_Å": {"Cs–P": 3.53, "Cs–Cs": 3.74}, "lowest_mixture_of_other_formulas": [{"formula": "Cs4P2O7", "space_group": "P6_3/mmc", "share_of_atoms": 0.812, "formation_energy_eV_per_atom": -2.413, "structure_is_by_analogy": true}, {"formula": "Cs2O", "space_group": "R-3m", "share_of_atoms": 0.188, "formation_energy_eV_per_atom": -1.115, "structure_is_from": "the Materials Project"}], "energy_above_that_mixture_meV_per_atom": -178}, "measured": ["Measured: formation enthalpy -1909 kJ/mol (298 K)."], "structure": {"cell": {"a": 12.239, "b": 8.933, "c": 6.478}, "sites": [["Cs", "4c", 0.0762, 0.25, 0.1404], ["Cs", "8d", 0.1452, 0.0081, 0.6824], ["P", "4c", 0.3877, 0.25, 0.7737], ["O", "4c", 0.2781, 0.25, 0.8956], ["O", "4c", 0.4837, 0.25, 0.9319], ["O", "8d", 0.1053, 0.6069, 0.1382]], "relaxed_in": "r²SCAN", "before_relaxation": {"source": "a calculated one from the Materials Project", "space_group": "Pnma", "cell": {"a": 12.266, "b": 8.925, "c": 6.452}, "sites": [["Cs", "4c", 0.0772, 0.25, 0.1415], ["Cs", "8d", 0.1452, 0.0075, 0.6811], ["P", "4c", 0.387, 0.25, 0.7711], ["O", "4c", 0.2782, 0.25, 0.8944], ["O", "4c", 0.483, 0.25, 0.9288], ["O", "8d", 0.1064, 0.6071, 0.1352]]}}, "notes_on_the_results": {"notes": ["Learned potentials relaxed some other structures of this formula and put them higher, and DFT didn't calculate them. The nearest is in space group Pmn2_1, and is estimated to lie about 70 meV per atom higher.", "The relaxed crystal is itself among the listed phases, one from the Materials Project, and the Materials Project or the COD lists a sample in its space group.", "No moments survive from a start with parallel spins.", "The band gap is direct, at Γ."]}, "run_times": {"relaxation_and_ground_state": ["The learned potential PET-MAD, first guess at the structure, which DFT may not use (32 atoms): 21 s on 4 vCPUs (Intel Xeon).", "r²SCAN single point, 2 runs (32 atoms): 14 s (18 k-points, spin-polarised) and 17 s (60 k-points) on 16 vCPUs (AMD EPYC).", "r²SCAN relaxation (32 atoms, 18 k-points, 5 steps): 15 s on 16 vCPUs (AMD EPYC).", "r²SCAN single point with band energies (32 atoms, 18 k-points, bands at 36 k-points): 22 s on 16 vCPUs (AMD EPYC).", "r²SCAN single point with band energies (32 atoms, 18 k-points, bands at 4 k-points): 31 s on 4 vCPUs (AMD EPYC).", "Together these used 22 vCPU-minutes."]}}